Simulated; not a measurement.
{"material": "amorphous Al₅₇Zn₃₇Si₆ oxide", "family": "silicate glasses and oxynitrides", "design": {"base": "Al", "second": "Si", "second_percent": 6, "third": "Zn", "third_percent": 37, "fourth": null, "fourth_percent": 0, "nitrogen": 0}, "nominal_atomic_percent": {"Al": 24.31, "O": 57.36, "Si": 2.56, "Zn": 15.78}, "method": "One cell of this glass, which learned potentials quenched from the melt and DFT then relaxed. One cell's values scatter about the glass's. Springs kept the hot anions from pairing. So fast a quench leaves more disorder than a real glass has, and the composition may really crystallise or unmix. VASP then calculated the cells in r²SCAN+rVV10 at one k-point, without spin. A cell counts as relaxed if no force is over 0.15 eV/Å. A learned potential proposes how the ions follow a strain or a field, and directions in which it slides are pinned. That can leave one cell's modulus a fifth too high. The moduli are Voigt's averages, an upper bound. Neighbours are counted within 1.32 times the cation's usual distance to its three nearest anions, and their means are over the cations. The mean bond length averages each kind of bond's median. The formation energy is from the elements' crystals and molecules, whose runs had their own cutoff and k-meshes, with no correction. The electrons' responses are plain r²SCAN's. The spectrum is of independent electrons on a finer mesh, with the empty bands raised by HSE06's shift. Tauc's line is fitted where α is 30,000 to 200,000 per cm, and no gap is given where it ends well below the cells' lowest transitions. The index is at 633 nm, from ε∞ in a finite field, with that spectrum's dispersion.", "check_against_measurements": {"summary": "Against measurements on dense films and bulk glasses of oxides and oxynitrides, this method's mean error, and its root-mean-square error in a change, were: density 1% low and 5% (45 cases); Young's modulus 18% low and 21% (29 cases); index 1% high and 3% (34 cases); dielectric constant κ 3% low and 37% (76 cases); Tauc gap 13% low and 23% (31 cases, and 1 with no value). Over amorphous materials of all sorts, they were 1% high and 2% for 50 bond lengths, and 1% high and 13% for 53 coordination numbers. No formation energy or thermal conductivity was compared.", "properties": {"density": {"bar": "met", "least_change_taken_as_resolved": "12%"}, "Young's modulus": {"bar": "missed, with an error in a change of 21% (23% among films), against a bar of 11% and 64% for predicting no change", "least_change_taken_as_resolved": "26%"}, "refractive index": {"bar": "missed, with an error in a change of 4.1% among films, against a bar of 3.5% and 19% for predicting no change", "least_change_taken_as_resolved": "7%"}, "dielectric constant κ": {"bar": "missed, with an error in a change of 37% (45% among films), against a bar of 15% and 90% for predicting no change", "least_change_taken_as_resolved": "45%"}, "Tauc gap": {"bar": "missed, with an error in a change of 23%, against a bar of 9% and 39% for predicting no change", "least_change_taken_as_resolved": "26%"}, "mean bond length": {"bar": "missed, with an error in a change of 2.7% among films, against a bar of 2% and 22% for predicting no change", "least_change_taken_as_resolved": "4%"}, "mean coordination number": {"bar": "missed, with an error in a change of 13% (15% among films), against a bar of 10% and 69% for predicting no change", "least_change_taken_as_resolved": "17%"}}}, "atoms_in_the_cell": {"Al": 24, "O": 58, "Si": 3, "Zn": 16}, "density_g_per_cm3": 3.721, "youngs_modulus_gpa": 101.955, "mean_coordination": 4.302, "mean_bond_length_angstrom": 1.856, "formation_energy_ev_per_atom": -2.634, "static_dielectric_constant": 8.554, "refractive_index": 1.722, "bulk_modulus_gpa": 93.743, "shear_modulus_gpa": 38.656, "electronic_dielectric_constant": 2.905, "hse06_gap_between_levels_at_gamma_ev": 4.316, "failures": [], "structure_from_the_learned_potential": {"cubic_cell_side_angstrom": 10.655, "positions_angstrom": {"Al": [[6.119, 3.792, 9.705], [6.939, 7.618, 6.45], [7.571, 0.546, 2.687], [3.266, 9.592, 4.961], [8.549, 1.727, 10.644], [7.105, 9.92, 8.371], [8.933, 4.47, 0.212], [9.432, 0.719, 8.136], [0.033, 0.848, 5.727], [2.601, 4.822, 3.139], [2.509, 0.563, 0.337], [0.594, 4.575, 8.407], [5.165, 5.482, 3.213], [9.103, 9.196, 4.43], [7.032, 9.498, 0.556], [9.08, 7.195, 0.281], [7.264, 6.749, 9.049], [2.745, 1.965, 4.497], [0.699, 6.084, 1.982], [4.043, 6.227, 5.919], [9.398, 5.834, 6.332], [10.335, 8.795, 7.152], [5.481, 8.354, 3.011], [0.593, 3.306, 0.751]], "O": [[3.449, 7.215, 9.476], [3.84, 5.427, 4.411], [5.422, 3.567, 0.672], [4.131, 0.969, 0.896], [1.668, 7.249, 1.111], [7.192, 1.989, 1.68], [6.235, 0.998, 3.914], [1.163, 8.923, 8.183], [0.732, 0.621, 7.472], [1.427, 4.496, 1.67], [7.448, 7.87, 0.097], [1.074, 1.852, 4.872], [10.177, 8.384, 10.407], [4.901, 8.955, 4.585], [7.973, 6.364, 7.224], [4.153, 8.391, 1.881], [9.611, 2.815, 1.079], [1.923, 2.237, 0.326], [6.306, 6.798, 3.103], [2.982, 10.215, 6.582], [10.622, 4.22, 10.008], [6.661, 8.192, 8.112], [7.799, 3.301, 9.982], [2.702, 0.27, 9.2], [10.04, 4.458, 7.17], [2.054, 8.646, 4.17], [7.631, 8.759, 5.344], [7.663, 4.692, 1.573], [6.202, 0.082, 7.094], [1.447, 10.158, 1.131], [3.932, 2.528, 5.709], [6.881, 3.295, 6.283], [5.932, 3.864, 3.269], [8.668, 5.939, 9.785], [3.335, 0.398, 3.923], [7.83, 1.005, 8.922], [10.375, 9.746, 5.618], [8.883, 0.069, 3.66], [5.752, 6.459, 5.926], [3.777, 5.23, 7.432], [8.823, 5.069, 4.851], [6.086, 10.077, 9.889], [3.052, 7.411, 6.728], [6.129, 5.367, 8.967], [5.162, 2.605, 8.752], [8.398, 0.023, 0.851], [9.27, 1.57, 6.539], [9.696, 6.023, 1.456], [10.163, 1.109, 9.745], [9.588, 7.755, 3.57], [1.267, 5.897, 3.638], [8.985, 9.633, 7.966], [1.397, 6.135, 8.499], [10.39, 7.247, 6.363], [6.469, 9.701, 2.237], [3.036, 3.087, 3.159], [1.845, 3.371, 8.17], [3.919, 5.381, 1.936]], "Si": [[2.025, 10.262, 7.835], [6.626, 3.503, 1.826], [2.943, 6.525, 8.111]], "Zn": [[3.658, 6.886, 0.717], [8.888, 3.35, 5.877], [3.607, 3.05, 1.301], [10.29, 10.135, 0.492], [5.646, 2.645, 4.849], [4.744, 0.435, 2.653], [2.227, 8.799, 2.29], [8.404, 6.127, 3.239], [1.132, 1.941, 9.064], [4.986, 0.936, 9.739], [6.431, 4.975, 7.025], [1.25, 7.69, 9.877], [3.584, 3.239, 7.428], [6.668, 1.874, 7.529], [6.257, 10.248, 5.289], [0.678, 7.431, 4.634]]}}, "structure_relaxed_by_dft": {"cubic_cell_side_angstrom": 10.649, "positions_angstrom": {"Al": [[6.092, 3.78, 9.687], [6.937, 7.608, 6.43], [7.58, 0.54, 2.661], [3.29, 9.6, 4.97], [8.52, 1.725, 10.633], [7.082, 9.908, 8.357], [8.913, 4.462, 0.189], [9.407, 0.708, 8.139], [0.061, 0.843, 5.75], [2.59, 4.818, 3.134], [2.497, 0.57, 0.359], [0.601, 4.577, 8.404], [5.156, 5.476, 3.203], [9.125, 9.192, 4.419], [6.999, 9.485, 0.545], [9.058, 7.186, 0.276], [7.251, 6.739, 9.027], [2.758, 1.971, 4.494], [0.67, 6.093, 2.011], [4.037, 6.229, 5.912], [9.397, 5.825, 6.324], [10.329, 8.785, 7.166], [5.481, 8.346, 3.006], [0.573, 3.308, 0.767]], "O": [[3.449, 7.238, 9.477], [3.832, 5.43, 4.402], [5.399, 3.556, 0.658], [4.125, 0.966, 0.895], [1.656, 7.243, 1.132], [7.175, 1.98, 1.662], [6.26, 0.998, 3.897], [1.168, 8.919, 8.196], [0.75, 0.616, 7.488], [1.402, 4.505, 1.681], [7.424, 7.857, 0.079], [1.09, 1.839, 4.875], [10.154, 8.38, 10.404], [4.914, 8.945, 4.582], [7.965, 6.349, 7.21], [4.153, 8.391, 1.876], [9.581, 2.815, 1.075], [1.898, 2.234, 0.331], [6.306, 6.789, 3.087], [3.008, 10.214, 6.596], [10.609, 4.203, 9.996], [6.649, 8.181, 8.089], [7.776, 3.291, 9.959], [2.737, 0.256, 9.218], [10.051, 4.451, 7.156], [2.071, 8.661, 4.184], [7.654, 8.743, 5.333], [7.636, 4.691, 1.538], [6.19, 0.075, 7.073], [1.429, 10.157, 1.145], [3.939, 2.541, 5.703], [6.886, 3.282, 6.267], [5.924, 3.858, 3.254], [8.661, 5.935, 9.762], [3.37, 0.409, 3.935], [7.807, 0.994, 8.914], [10.376, 9.74, 5.632], [8.899, 0.061, 3.633], [5.747, 6.451, 5.913], [3.769, 5.239, 7.429], [8.82, 5.062, 4.842], [6.057, 10.06, 9.869], [3.042, 7.418, 6.72], [6.117, 5.357, 8.953], [5.138, 2.59, 8.736], [8.367, 0.019, 0.842], [9.287, 1.564, 6.547], [9.67, 6.011, 1.451], [10.135, 1.104, 9.743], [9.617, 7.75, 3.559], [1.264, 5.892, 3.66], [8.969, 9.616, 7.966], [1.4, 6.136, 8.515], [10.389, 7.24, 6.374], [6.463, 9.689, 2.234], [3.03, 3.086, 3.151], [1.858, 3.374, 8.178], [3.911, 5.372, 1.929]], "Si": [[2.046, 10.251, 7.849], [6.608, 3.495, 1.806], [2.942, 6.538, 8.112]], "Zn": [[3.649, 6.877, 0.718], [8.892, 3.337, 5.868], [3.596, 3.051, 1.292], [10.269, 10.13, 0.502], [5.652, 2.634, 4.833], [4.759, 0.433, 2.637], [2.225, 8.793, 2.297], [8.39, 6.127, 3.238], [1.098, 1.956, 9.06], [4.897, 0.884, 9.671], [6.425, 4.959, 7.006], [1.247, 7.701, 9.896], [3.595, 3.24, 7.429], [6.653, 1.87, 7.52], [6.288, 10.245, 5.265], [0.723, 7.43, 4.674]]}}, "run_times": ["melt and quench on the learned potential PET-MAD-S 1.6 (with VASP's single points, to correct its pressure), 6 runs (98 to 101 atoms): 2,015 to 3,957 s each on 16 vCPUs (AMD EPYC, Intel Xeon).", "r²SCAN+rVV10 relaxation in VASP, 6 runs (98 to 101 atoms): 427 to 2,318 s each on 16 vCPUs (AMD EPYC, Intel Xeon).", "r²SCAN response to a field in VASP, 4 runs (98 to 101 atoms): 960 to 1,525 s each on 16 vCPUs (AMD EPYC, Intel Xeon).", "r²SCAN+rVV10 force constants in VASP, 4 runs (98 to 101 atoms): 997 to 1,490 s each on 16 vCPUs (AMD EPYC, Intel Xeon).", "r²SCAN+rVV10 elastic constants in VASP, 6 runs (98 to 101 atoms): 1,353 to 2,378 s each on 16 vCPUs (AMD EPYC, Intel Xeon).", "HSE06 levels in VASP, 4 runs (98 to 101 atoms): 117 to 262 s each on 16 vCPUs (AMD EPYC, Intel Xeon).", "r²SCAN optical spectrum in VASP, 4 runs (98 to 101 atoms): 1,222 to 1,368 s each on 16 vCPUs (AMD EPYC)."]}